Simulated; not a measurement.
{"formula": "ScTa2S6", "space_group": "C2/m", "property": "optical response and colour of a metal", "method": {"name": "r²SCAN+rVV10", "program": "dft", "known_error": "In our tests on 21 metals, its reflectance near 633 nm missed the measured one by 4 percentage points in the median, but by 19 to 28 in copper, TiN and AuAl₂, and in an earlier test by 38 in VN."}, "notes": ["The spectrum is that of independent particles, without local fields or spin–orbit coupling. The free electrons' damping isn't calculated, but taken as 0.1 eV. The transitions between bands are smeared by 0.1 eV, and their lifetimes, which would smooth peaks and dips, are left out.", "A reflectance is a flat surface's at normal incidence, and the colour is that of its mirror reflection in daylight. They and ε are means over polarisations. The film is free-standing and has that mean ε, and the sunlight is AM1.5G. The sphere is far smaller than the wavelength, and a value for a range is a mean over photon energy.", "Local fields would change ε most for light polarised perpendicular to its layers.", "The lowest plasmon is taken as the first energy at which ε₁ rises through zero with an ε₂ under 2, or under 5 if that zero is sharp. The strongest peak of energy loss can lie far higher. Over 8 eV ε₁ often grazes zero, so the plasmon can be many eV wide, and another zero could have counted. Its energy hasn't been tested against measurement."], "values": {"unscreened_plasma_energy_of_free_electrons_eV": 2.7, "least_unscreened_plasma_energy_over_polarisations_eV": 0.88, "polarisation_of_plasmon_and_onset": "in the direction in which the crystal conducts best", "lowest_plasmon_eV": 20.75, "interband_onset_eV": null, "reflectance_percent": {"450 nm": 33, "550 nm": 37, "633 nm": 34, "650 nm": 33}, "permittivity_at_633_nm": {"ε1": 12, "ε2": 6.6}, "interband_ε2": {"0.5 eV": 5.3, "0.75 eV": 1.0, "1 eV": 1.9, "1.25 eV": 1.7, "1.5 eV": 2.3, "2 eV": 7.1, "3 eV": 7.2, "5 eV": 6.2}, "colour_CIELAB": {"L*": 67, "a*": -3, "b*": 3, "C*": 5}, "sunlight_absorbed_by_an_opaque_piece_percent": 66, "daylight_through_a_10_nm_film_percent": 39, "width_of_hyperbolic_range_eV": 0.6, "absorption_of_a_small_sphere_in_water_um2_per_um3": {"400 to 700 nm": 13, "700 to 1350 nm": 5.4}, "mean_interband_ε2_from_800_to_2500_nm": 2.0}, "structure": {"cell": {"a": 13.3, "b": 3.458, "c": 8.423, "beta": 106.17}, "sites": [["Sc", "2a", 0, 0, 0], ["Ta", "4i", 0.3325, 0, 0.6742], ["S", "4i", 0.0346, 0, 0.3152], ["S", "4i", 0.3059, 0, 0.3642], ["S", "4i", 0.3552, 0, 0.9635]], "relaxed_in": "r²SCAN+rVV10", "starting_structure": "a calculated one from the Alexandria database"}, "ground_state": {"method": "r²SCAN+rVV10", "program": "dft", "energy_above_hull_meV_per_atom": 23, "magnetic_order": "none"}, "notes_on_the_results": {"notes": ["The free electrons' plasma energy is 2.70 eV (4.1 along b, 2.0 at 44° from c and 0.9 at 28° from a). The plasmon is given for light polarised in the direction in which the crystal conducts best. That polarisation's ε₁ first rises through zero at 1.25 eV, but with an ε₂ of 4.4 that is too damped to count as a plasmon. With such a loss a zero counts only if its width is under a fifth of its energy, and this one's width is 0.42 eV. The lowest zero that is sharp, or has little loss, is the plasmon at 20.75 eV.", "Up to 8 eV, the mean ε₂ of the transitions between bands has local peaks of 11 at 2.4 eV and 8.7 at 5.7 eV. For light polarised in the direction in which the crystal conducts best, the ε₂ of the transitions between bands is already over 1 at 0.3 eV, the lowest energy that is looked at, so no onset is given. A clear window, in which it stays under 1 just above the plasmon, is looked for only where the plasmon lies under 5 eV.", "At 633 nm, depending on the polarisation, the reflectance runs from 30 to 40%, a contrast of 10 points.", "Between 0.5 and 5 eV, a small sphere of it in water absorbs with its most prominent peak at 0.76 eV, where its cross-section for each volume is 14 μm² per μm³ and ε is −3.2 + 2.0i for the polarisation that absorbs most. By 5 eV that cross-section has risen further, to 20. The sphere's plasmon needs ε₁ near −3.5 and a small ε₂.", "From 0.35 eV to 0.95 eV the crystal is hyperbolic: ε₁ is negative for one polarisation and positive for another, and in both larger in size than ε₂. The loss matters least at 0.62 eV, where ε is −32 + 8.2i along b and 6.9 + 0.47i at 30° from a. Its lower end is set by the positive ε₁, and just beyond it ε is 2.3 + 2.4i at 30° from a. Its upper end is set by the negative ε₁, and just beyond it ε is −6.0 + 6.2i along b."]}, "run_times": {"this_property": ["r²SCAN+rVV10 single point with independent-particle optics (9 atoms, 375 k-points, 69 empty bands, k·p interpolation between the k-points): 7.5 min on 16 vCPUs (AMD EPYC)."]}}